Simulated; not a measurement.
{"formula": "SrP2", "space_group": "P2_1/c", "property": "quasiparticle band gap", "method": {"name": "G₀W₀ from r²SCAN, without phonons or spin–orbit coupling, but for the values that name the coupling", "program": "dft", "known_error": "In our tests on 44 semiconductors without heavy atoms, none an oxide, G₀W₀ from r²SCAN missed the measured band gap by 0.15 eV on average, and was more often too wide."}, "notes": ["For the gap with spin–orbit coupling, each band edge is moved as the coupling moves it in r²SCAN.", "The DFT code gives the quasiparticle levels, and our own scripts extrapolate them in plane waves and k-points and interpolate them onto a denser mesh of k-points.", "Coordinates of k are in the reciprocal axes of the conventional cell."], "structure": {"cell": {"a": 6.152, "b": 11.947, "c": 7.499, "beta": 126.8}, "sites": [["Sr", "2a", 0, 0, 0], ["Sr", "4e", 0.2907, 0.1667, 0.6869], ["P", "4e", 0.1609, 0.6932, 0.3326], ["P", "4e", 0.2912, 0.6319, 0.9345], ["P", "4e", 0.4309, 0.6017, 0.2831]], "relaxed_in": "r²SCAN", "starting_structure": "a calculated one from the Materials Project"}, "values": {"band_gap_eV": 1.73, "gap_type": "indirect", "valence_top_at": "zone-boundary point k = (0.5, 0, 0)", "conduction_bottom_at": "Γ", "least_direct_gap_eV": 2.0, "least_direct_gap_at": "Γ", "numerical_error_eV": 0.07, "quasiparticle_weight_at_valence_top": 0.75, "quasiparticle_weight_at_conduction_bottom": 0.78, "gap_between_the_same_states_in_r²SCAN_eV": 1.07, "gap_between_the_same_states_with_bare_exchange_eV": 6.4, "band_gap_with_spin_orbit_eV": 1.73, "least_direct_gap_with_spin_orbit_eV": 2.0}, "measured": ["Measured: band gap 1.3 eV (UV-vis spectroscopy).", "Measured: smallest direct gap 1.5 eV (UV-vis spectroscopy)."], "ground_state": {"method": "r²SCAN", "program": "dft", "energy_above_hull_meV_per_atom": 0, "band_gap_eV": 1.05, "magnetic_order": "none"}, "notes_on_the_results": {"notes": ["On 12 k-points, with the screening and the empty bands cut off at 100 eV, G₀W₀'s gap is an unconverged 1.59 eV. Extrapolating the mesh, from 8 and 12 points, changes that by +0.04 eV. Extrapolating the basis, by runs with harder PAW files and cutoffs of up to 260 eV on a coarser mesh, and by a remainder that is fitted to higher cutoffs in small cells, changes it by +0.09 eV. An edge lies between the mesh's points, where the correction is interpolated. The numerical error is about ±0.07 eV, mostly from the basis.", "Spin–orbit coupling changes r²SCAN's gap by under 0.02 eV."]}, "run_times": {"this_property": ["G₀W₀@r²SCAN quasiparticle energies with their ground state, 3 runs (18 atoms): from 35 s (4 k-points, 1,062 bands, 100 eV screening cutoff) to 58 s (4 k-points, 1,138 bands, 105 eV screening cutoff) on 4 vCPUs (AMD EPYC), summing to 2.4 min.", "G₀W₀@r²SCAN quasiparticle energies with their ground state, 2 runs (18 atoms): 27 s (12 k-points, 1,062 bands, 100 eV screening cutoff) and 48 s (4 k-points, 2,184 bands, 165 eV screening cutoff) on 16 vCPUs (AMD EPYC).", "G₀W₀@r²SCAN quasiparticle energies with their ground state (18 atoms, 4 k-points, 4,261 bands, 260 eV screening cutoff): 90 s on 60 vCPUs (Intel Xeon).", "r²SCAN single point with band energies, 2 runs (18 atoms, 20 k-points): 8 s (bands at 7 k-points) and 12 s (bands at 3 k-points) on 4 vCPUs (AMD EPYC).", "r²SCAN+SOC single point with band energies (18 atoms, 20 k-points, with a search for the band edges over many further k-points): 23 s on 16 vCPUs (AMD EPYC).", "Together these used 2.1 vCPU-hours."]}}